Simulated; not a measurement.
{"material": "amorphous SiO₂/largely crystalline HfO₂ with an oxide layer of 75% Ta and 25% Sr", "family": "dipole layers between amorphous silica and largely crystalline hafnia", "design": {"dopant": "Ta", "codopant": "Sr", "share": 25}, "added_cations_1e14_per_cm2": {"Sr": 1.81, "Ta": 5.44}, "method": "Learned potentials made this structure. NEP89 quenched the two films, and PET-MAD relaxed them, and then, with every mass set to 25 u, melted the middle of the stack at 5000 K, held it at 3200 K for 4.5 ps, cooled it to 1400 K in 9 ps and then to 100 K, and relaxed it. r²SCAN at 500 eV (PAW, Γ point, dipole correction) then relaxed it for up to 12 steps, towards 0.12 eV/Å. Atoms tagged 0 stayed where the potentials put them, and those tagged 2 moved as one body. The undoped stacks' and crystalline oxides' values were calculated beforehand in the DFT code, with the same PAW files. A threshold shift is the vacuum step of a blank, which is the same stack with a layer of HfO₂, less this stack's.", "check_against_measurements": "This method missed its check: for six elements, differences between mean shifts were 0.32 V off, where 0.25 was allowed and predicting no change gives 0.44. That supports a large change's direction, and not its size. The other quantities are unchecked. Measured with Sr alone, in other stacks: the most negative of five caps of unknown dose (Kirsch et al., Applied Physics Letters, 2008), whose shifts were 0.25 to 0.6 V in size (Sivasubramani et al., VLSI Symposium 2007).", "limits": "There is no silicon channel, gate metal or fixed charge, and the layer was put at the interface by hand. The potentials have no explicit long-range electrostatics. PET-MAD's energies favour large dipoles more than r²SCAN's do, so it probably exaggerates differences between layers. The slab's free faces can set its gap. The melt's height is fixed by an assumed volume for each oxide, which the added thickness mostly repeats.", "note": "This is one small glass. Its step scatters from glass to glass by 0.6 to 1.2 V, depending on the layer, so only the mean of many is a prediction. A state's shares are as the DFT code divides it among the atoms, and another division would give other shares.", "zero_of_the_shifts": "The blank only adds HfO₂ to HfO₂, which should shift nothing, yet its vacuum step lies 0.26 ± 0.05 V from that of the stack with no layer, for an unknown cause. So the zero of these shifts is unsure by about that much, and those from the blank were mostly more negative than the measured ones.", "threshold_shift_of_all_cells_V": {"mean": -0.465, "standard_error": 0.065, "cells": 127, "mean_from_the_stack_with_no_layer": -0.205}, "r2SCAN": {"vacuum_step_hafnia_less_silica_eV": -0.053, "slab_gap_eV": 3.51, "highest_filled_state_shares": {"O": 0.95, "Si": 0.0, "Hf": 0.05, "Sr": 0.0, "Ta": 0.0}, "lowest_empty_state_shares": {"O": 0.35, "Si": 0.0, "Hf": 0.04, "Sr": 0.0, "Ta": 0.6}, "threshold_shift_V": -1.365, "largest_force_left_eV_per_angstrom": 0.057, "dopants": {"Sr": {"effective_coordination_number": 7.36, "oxygen_bond_angstrom": 2.592, "share_of_its_oxygens_on_Si": 0.44, "share_of_its_oxygens_on_Hf": 0.5}, "Ta": {"effective_coordination_number": 5.13, "oxygen_bond_angstrom": 1.949, "share_of_its_oxygens_on_Si": 0.19, "share_of_its_oxygens_on_Hf": 0.67}}, "Si_O_Si_bridges": 44, "oxygens_on_one_Si": 8, "O_O_bonds": 0}, "structure_from_the_learned_potentials": {"cell_angstrom": [10.5, 10.5, 30.0], "elements": "O O O O O O Si O O O O O Si Si O O Si O O Si O O Si Si O O O Si O Si Si O O O O O Si O O O Si O O Si Si Si O Si Si Si Si Si O O Si Si O O O O O Si O O Si O O O O O O O Hf O Hf Hf O Hf Hf Hf O Hf O O O O O O O Hf Hf O Hf Hf O O O O Hf O O O Hf O O O O Hf O O O O O Hf O O O Hf Hf Hf O Hf O O O Hf Hf O O O O O O O O O O Hf Hf O O O Hf O Sr Ta O O Ta O O O O O Ta O O Ta O O O O Ta O Sr Ta O O O", "tags": "1101110100001111010000111111010101100110101000101111100111111001100000012111212122221221212121112122112121121112211121111222212211221222212111221111111111111111111111111", "positions_angstrom": [[9.783, 3.507, 10.623], [2.317, 7.445, 11.868], [5.738, 10.232, 6.478], [4.34, 1.806, 13.35], [7.249, 5.266, 12.828], [4.448, 1.071, 10.786], [6.43, 6.566, 7.707], [2.87, 5.168, 13.353], [1.25, 0.537, 7.592], [0.655, 1.933, 5.471], [3.642, 8.702, 6.917], [6.142, 5.999, 9.228], [6.855, 3.681, 12.842], [5.085, 6.884, 10.274], [10.063, 1.29, 9.248], [8.03, 2.697, 12.308], [0.728, 7.141, 8.108], [2.177, 1.705, 9.686], [9.621, 7.134, 5.561], [8.644, 1.46, 8.446], [10.139, 5.967, 7.865], [3.02, 0.403, 5.799], [3.428, 6.449, 12.52], [10.028, 10.156, 12.685], [7.151, 0.756, 15.1], [9.6, 0.956, 11.761], [9.792, 4.505, 13.081], [2.223, 3.916, 12.478], [0.461, 9.756, 5.366], [4.796, 8.814, 12.75], [0.999, 1.764, 8.628], [4.402, 5.873, 11.337], [2.16, 6.698, 7.455], [0.966, 7.531, 9.666], [9.357, 6.175, 11.493], [4.944, 6.432, 6.992], [1.363, 0.512, 5.975], [7.846, 2.105, 9.723], [8.689, 9.706, 13.523], [7.773, 0.113, 8.22], [3.303, 0.508, 9.786], [8.379, 9.39, 6.049], [4.284, 7.415, 13.533], [7.14, 9.61, 7.106], [4.124, 10.233, 6.856], [3.674, 7.267, 7.627], [3.256, 3.28, 11.439], [10.28, 2.947, 6.456], [10.234, 4.777, 11.496], [7.336, 9.743, 14.48], [1.543, 8.461, 10.869], [8.862, 2.208, 10.994], [9.078, 6.684, 14.298], [0.056, 8.493, 7.512], [9.87, 8.713, 6.059], [4.469, 2.313, 11.847], [0.284, 9.101, 11.719], [1.308, 4.816, 11.439], [6.8, 3.293, 14.409], [6.112, 9.37, 13.501], [0.523, 0.218, 13.852], [9.252, 5.818, 6.509], [8.962, 2.128, 6.994], [5.327, 8.232, 11.246], [8.764, 5.814, 13.017], [9.746, 4.379, 5.865], [3.961, 7.389, 9.222], [6.796, 8.162, 7.77], [7.65, 5.815, 6.914], [4.055, 0.388, 8.35], [0.745, 3.134, 7.772], [2.49, 9.669, 10.267], [5.193, 6.668, 23.104], [8.715, 4.27, 20.77], [2.667, 0.908, 14.022], [8.609, 5.868, 19.339], [5.192, 2.784, 24.577], [5.378, 0.394, 18.874], [3.442, 4.08, 24.207], [1.771, 0.258, 19.545], [1.693, 2.784, 24.58], [6.944, 9.331, 24.205], [10.443, 0.301, 22.819], [6.943, 2.83, 22.623], [7.0, 1.8, 18.956], [5.195, 8.036, 24.575], [5.192, 10.476, 24.629], [1.712, 9.327, 20.885], [3.441, 2.829, 22.622], [1.688, 5.599, 18.78], [3.443, 9.33, 24.205], [7.13, 9.762, 18.786], [6.94, 4.08, 24.207], [10.377, 3.11, 20.522], [3.762, 9.889, 19.681], [5.175, 4.217, 20.73], [3.443, 0.302, 22.815], [5.324, 3.746, 16.525], [8.691, 6.666, 23.105], [10.446, 8.081, 22.619], [0.002, 1.875, 18.808], [8.753, 1.691, 20.866], [10.443, 9.328, 24.206], [1.681, 1.709, 20.974], [3.444, 5.553, 22.818], [5.213, 1.405, 17.098], [5.155, 1.623, 20.793], [1.692, 6.666, 23.103], [8.365, 2.687, 16.748], [1.794, 3.752, 17.389], [8.874, 6.969, 20.989], [8.693, 8.035, 24.576], [8.692, 10.477, 24.634], [6.95, 3.126, 20.496], [10.056, 9.891, 19.818], [3.301, 1.786, 18.784], [10.444, 2.828, 22.625], [8.726, 0.552, 18.929], [0.03, 8.11, 20.582], [3.513, 3.088, 20.484], [6.977, 7.155, 19.106], [5.194, 1.417, 23.104], [3.444, 8.079, 22.62], [1.692, 5.226, 24.63], [5.192, 5.226, 24.632], [5.296, 5.781, 19.188], [1.693, 1.416, 23.107], [8.694, 2.785, 24.58], [7.344, 8.709, 15.736], [6.963, 4.611, 19.0], [8.689, 5.226, 24.633], [6.941, 5.552, 22.817], [1.729, 6.815, 20.945], [6.946, 8.081, 22.619], [1.692, 8.034, 24.574], [6.945, 0.304, 22.817], [1.694, 10.476, 24.632], [3.355, 8.071, 20.536], [10.442, 4.08, 24.209], [0.044, 6.838, 19.043], [4.956, 6.883, 20.871], [9.368, 10.436, 17.122], [8.695, 1.418, 23.108], [10.44, 5.552, 22.819], [9.676, 2.388, 14.17], [10.039, 6.56, 16.032], [2.404, 10.098, 15.502], [1.446, 9.759, 17.817], [0.542, 10.13, 16.222], [1.562, 2.711, 13.319], [3.569, 9.846, 12.923], [10.098, 4.396, 18.681], [1.274, 6.314, 16.808], [1.693, 4.159, 20.3], [6.669, 2.38, 16.081], [3.239, 6.952, 18.801], [8.655, 6.692, 17.235], [3.725, 2.905, 17.156], [5.711, 3.347, 11.799], [5.106, 9.252, 17.497], [0.096, 8.375, 15.654], [5.458, 6.709, 17.177], [6.625, 8.146, 17.461], [3.775, 4.385, 18.662], [3.301, 7.925, 16.404], [10.491, 3.202, 17.158], [0.468, 1.687, 16.106], [10.052, 4.524, 15.853], [3.08, 2.2, 15.624]]}, "structure_after_r2SCAN": {"cell_angstrom": [10.5, 10.5, 30.0], "elements": "O O O O O O Si O O O O O Si Si O O Si O O Si O O Si Si O O O Si O Si Si O O O O O Si O O O Si O O Si Si Si O Si Si Si Si Si O O Si Si O O O O O Si O O Si O O O O O O O Hf O Hf Hf O Hf Hf Hf O Hf O O O O O O O Hf Hf O Hf Hf O O O O Hf O O O Hf O O O O Hf O O O O O Hf O O O Hf Hf Hf O Hf O O O Hf Hf O O O O O O O O O O Hf Hf O O O Hf O Sr Ta O O Ta O O O O O Ta O O Ta O O O O Ta O Sr Ta O O O", "tags": "1101110100001111010000111111010101100110101000101111100111111001100000012111212122221221212121112122112121121112211121111222212211221222212111221111111111111111111111111", "positions_angstrom": [[9.996, 3.439, 10.488], [2.428, 7.44, 11.836], [5.738, 10.232, 6.478], [4.644, 1.757, 13.24], [7.565, 5.181, 12.894], [4.571, 1.107, 10.689], [6.43, 6.566, 7.707], [2.954, 5.166, 13.284], [1.25, 0.537, 7.592], [0.655, 1.933, 5.471], [3.642, 8.702, 6.917], [6.142, 5.999, 9.228], [7.151, 3.597, 12.899], [5.128, 6.893, 10.247], [10.071, 1.238, 9.224], [8.322, 2.654, 12.284], [0.728, 7.141, 8.108], [2.181, 1.709, 9.694], [9.621, 7.134, 5.561], [8.644, 1.46, 8.446], [10.139, 5.967, 7.865], [3.02, 0.403, 5.799], [3.538, 6.464, 12.505], [10.226, 10.123, 12.626], [7.455, 0.636, 15.157], [9.865, 0.935, 11.702], [10.127, 4.431, 12.949], [2.453, 3.9, 12.33], [0.461, 9.756, 5.366], [4.984, 8.814, 12.69], [0.999, 1.764, 8.628], [4.506, 5.884, 11.331], [2.16, 6.698, 7.455], [1.033, 7.517, 9.644], [9.575, 6.076, 11.372], [4.944, 6.432, 6.992], [1.363, 0.512, 5.975], [7.926, 2.116, 9.75], [8.868, 9.7, 13.409], [7.773, 0.113, 8.22], [3.348, 0.538, 9.795], [8.379, 9.39, 6.049], [4.42, 7.433, 13.492], [7.14, 9.61, 7.106], [4.124, 10.233, 6.856], [3.674, 7.267, 7.627], [3.59, 3.353, 11.358], [10.28, 2.947, 6.456], [10.481, 4.703, 11.347], [7.569, 9.681, 14.417], [1.648, 8.439, 10.832], [9.076, 2.159, 10.934], [9.504, 6.635, 14.159], [0.056, 8.493, 7.512], [9.87, 8.713, 6.059], [4.751, 2.328, 11.767], [0.376, 9.024, 11.658], [1.555, 4.737, 11.22], [7.166, 3.142, 14.446], [6.292, 9.344, 13.479], [0.764, 0.128, 13.778], [9.252, 5.818, 6.509], [8.962, 2.128, 6.994], [5.478, 8.223, 11.184], [9.084, 5.733, 12.936], [9.746, 4.379, 5.865], [3.961, 7.389, 9.222], [6.796, 8.162, 7.77], [7.65, 5.815, 6.914], [4.055, 0.388, 8.35], [0.745, 3.134, 7.772], [2.561, 9.677, 10.249], [5.601, 6.529, 22.889], [9.11, 4.131, 20.58], [2.951, 0.928, 13.906], [9.02, 5.739, 19.16], [5.6, 2.645, 24.362], [5.749, 0.249, 18.661], [3.85, 3.941, 23.992], [2.152, 0.143, 19.331], [2.101, 2.645, 24.364], [7.352, 9.192, 23.99], [10.851, 0.162, 22.604], [7.35, 2.691, 22.408], [7.365, 1.772, 18.468], [5.603, 7.897, 24.36], [5.6, 10.337, 24.414], [2.1, 9.2, 20.659], [3.849, 2.69, 22.407], [2.1, 5.504, 18.624], [3.851, 9.191, 23.99], [7.529, 9.674, 18.616], [7.348, 3.941, 23.992], [10.785, 2.99, 20.321], [4.15, 9.782, 19.484], [5.592, 4.069, 20.539], [3.851, 0.163, 22.6], [5.754, 3.636, 16.54], [9.099, 6.527, 22.89], [10.854, 7.942, 22.403], [0.442, 1.748, 18.621], [9.076, 1.562, 20.577], [10.851, 9.189, 23.991], [2.08, 1.578, 20.778], [3.852, 5.414, 22.603], [5.461, 1.252, 16.904], [5.636, 1.483, 20.521], [2.1, 6.527, 22.888], [8.914, 2.573, 16.588], [2.204, 3.671, 17.252], [9.281, 6.84, 20.787], [9.101, 7.896, 24.361], [9.1, 10.338, 24.419], [7.35, 2.982, 20.251], [10.422, 9.768, 19.594], [3.641, 1.687, 18.616], [10.852, 2.689, 22.41], [9.128, 0.437, 18.692], [0.423, 7.999, 20.374], [3.893, 2.978, 20.298], [7.379, 7.034, 18.95], [5.602, 1.278, 22.889], [3.852, 7.94, 22.405], [2.1, 5.087, 24.415], [5.6, 5.087, 24.416], [5.701, 5.651, 19.01], [2.1, 1.277, 22.892], [9.102, 2.646, 24.365], [7.698, 8.551, 15.565], [7.375, 4.491, 18.806], [9.097, 5.087, 24.418], [7.349, 5.413, 22.602], [2.132, 6.69, 20.72], [7.354, 7.942, 22.404], [2.1, 7.895, 24.359], [7.353, 0.165, 22.602], [2.102, 10.336, 24.417], [3.753, 7.958, 20.33], [10.85, 3.941, 23.994], [0.435, 6.737, 18.836], [5.352, 6.755, 20.667], [9.765, 10.309, 16.892], [9.103, 1.278, 22.893], [10.848, 5.413, 22.604], [9.952, 2.331, 14.102], [10.467, 6.442, 15.882], [2.805, 10.081, 15.342], [1.837, 9.624, 17.617], [0.932, 10.01, 16.015], [1.822, 2.639, 13.113], [3.778, 9.86, 12.765], [10.517, 4.276, 18.525], [1.705, 6.21, 16.658], [2.088, 4.038, 20.144], [7.083, 2.255, 16.196], [3.647, 6.857, 18.601], [9.053, 6.592, 17.056], [4.085, 2.814, 17.016], [6.025, 3.324, 11.802], [5.508, 9.107, 17.335], [0.594, 8.239, 15.445], [5.858, 6.57, 17.004], [7.023, 7.993, 17.304], [4.146, 4.288, 18.528], [3.656, 7.864, 16.246], [10.904, 3.094, 16.986], [0.921, 1.589, 15.94], [10.499, 4.451, 15.677], [3.443, 2.261, 15.426]]}, "run_times": ["melt and quench of 2 cells with the learned potential PET-MAD, 64 runs (169 atoms): 2,132 to 3,980 s each on 4 vCPUs (AMD EPYC, Intel Xeon).", "r²SCAN relaxation, 128 runs (169 atoms): 130 to 752 s each on 16 vCPUs (AMD EPYC, Intel Xeon).", "HSE06 single point, 4 runs (169 atoms): 419 to 652 s each on 16 vCPUs (AMD EPYC)."]}